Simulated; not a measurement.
{"formula": "NaSc3Cl8", "space_group": "R-3m", "property": "Bader charges", "method": {"name": "r²SCAN+rVV10, with Bader's analysis of the density", "program": "our DFT code", "known_error": "In our tests on over 100 crystals, our DFT code's and VASP's mean charges of an element differed by 0.01 e in the median, and by about 0.3 e at most, in perchlorates, where our DFT code's match a calculation with all the electrons."}, "notes": ["A Bader charge is not an oxidation state: in a salt it's usually smaller, and in an alloy it also counts how the atoms share the space.", "Our own script averages the atoms' charges, and gives any maximum of the density on a bond between two like atoms of a non-metal or metalloid to those atoms.", "Electrons between the atoms, as in an electride, count as an atom's unless the density has a maximum there.", "The remaining notes are on the crystal's structure and ground state.", "Without a U, r²SCAN+rVV10 can turn an insulating oxide or halide with moments into a metal.", "r²SCAN+rVV10 can give a metal moments that are too large, or that the real one lacks, and can choose the wrong order."], "caution": "The crystal's structure or ground state is in some doubt; see the notes after the results.", "values": {"mean_charges_e": {"Na": 0.86, "Sc": 1.77, "Cl": -0.77}, "mean_basin_volumes_Å3": {"Na": 8.1, "Sc": 10.9, "Cl": 30.1}}, "structure": {"cell": {"a": 7.428, "c": 17.766}, "sites": [["Na", "3a", 0, 0, 0], ["Sc", "9e", 0.5, 0, 0], ["Cl", "6c", 0, 0, 0.2504], ["Cl", "18h", 0.1591, 0.8409, 0.5856]], "relaxed_in": "r²SCAN+rVV10", "starting_structure": "a calculated one from the Alexandria database"}, "ground_state": {"method": "r²SCAN+rVV10", "program": "our DFT code", "energy_above_hull_meV_per_atom": 20, "magnetic_order": "antiferromagnetic", "kind_of_order_is_decided_in_this_method": false}, "notes_on_the_results": {"notes": ["The remaining notes are on the crystal's structure and ground state.", "The crystal's relaxation began in space group C2/m with 12 atoms in the primitive cell, and ended within 0.03 Å of the higher symmetry of space group R-3m.", "The magnetic order is undecided, since the lowest states are too close to rank with confidence."]}, "run_times": {"this_property": ["Our DFT code, r²SCAN+rVV10 single point with Bader charges (24 atoms, 192 k-points, spin-polarised): 3.4 min on 16 vCPUs (Intel Xeon)."]}}